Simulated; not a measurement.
{"material": "amorphous C₅₆H₃₃B₁₁ at 2.242 g/cm³", "nominal_atomic_percent": {"B": 11.0, "C": 56.0, "H": 33.0}, "how_its_cells_were_made": "Learned potentials (NEPs) cooled 6 melts of about 127 atoms (starting temperature 4000 K) at 8.8 to 35 K/ps, at the stated density. Of several coolings of each, the amorphous one of lowest energy was annealed by the learned potential PET-MAD. The amorphous ones were 6 from NEP89. VASP, in r²SCAN+rVV10 without spin, then relaxed each glass's atoms at 0 K. Springs hindered gas molecules from forming while it was hot. The density is an input. So fast a quench leaves far more dangling bonds than a real film has, and the composition may really crystallise or unmix.", "cell": "Number 1 of 6. One cell's values scatter about the glass's.", "atoms_in_the_cell": {"B": 14, "C": 72, "H": 42}, "structure": {"method": "A learned potential's quench, last relaxed in r²SCAN+rVV10 by our DFT code.", "cubic_cell_side_angstrom": 9.221, "positions_angstrom": {"B": [[4.9, 6.77, 9.2], [4.08, 5.25, 8.77], [7.91, 1.3, 8.11], [6.77, 8.89, 8.94], [6.48, 7.19, 8.71], [5.62, 0.4, 0.67], [7.94, 5.59, 5.81], [1.0, 2.89, 9.01], [4.16, 5.81, 1.11], [4.48, 8.52, 7.59], [6.87, 5.79, 2.19], [5.98, 7.92, 0.97], [2.33, 6.53, 3.27], [2.97, 4.47, 0.86]], "C": [[1.86, 5.36, 4.29], [1.24, 3.65, 2.51], [0.97, 9.0, 2.68], [0.97, 6.74, 8.85], [8.67, 8.82, 2.61], [3.34, 6.69, 5.81], [8.94, 8.26, 5.62], [0.63, 4.91, 7.13], [6.84, 1.3, 5.69], [7.66, 5.34, 0.94], [2.4, 2.3, 7.31], [5.48, 1.84, 7.86], [4.23, 0.69, 4.93], [0.2, 5.97, 6.24], [2.27, 7.78, 6.11], [1.03, 5.37, 8.4], [7.23, 5.8, 8.76], [4.05, 4.45, 5.05], [4.51, 7.2, 4.86], [3.87, 7.01, 3.39], [2.22, 8.51, 4.82], [1.09, 2.25, 2.1], [2.44, 2.87, 4.33], [0.41, 7.79, 7.98], [5.95, 2.41, 5.19], [6.52, 4.61, 8.24], [2.96, 8.93, 1.26], [1.72, 6.14, 1.86], [7.4, 8.05, 5.77], [0.92, 2.4, 7.54], [2.17, 1.53, 4.0], [8.31, 1.68, 5.41], [1.39, 4.75, 1.55], [5.22, 4.29, 8.32], [5.37, 0.44, 8.24], [7.63, 4.12, 5.57], [1.36, 4.35, 0.16], [6.94, 6.66, 5.47], [3.71, 3.11, 4.83], [5.36, 4.83, 5.09], [0.63, 7.43, 6.55], [1.35, 7.12, 0.91], [8.49, 7.47, 3.21], [4.66, 2.05, 4.93], [5.22, 7.19, 7.79], [4.88, 2.9, 8.34], [1.41, 8.06, 3.81], [0.47, 5.94, 4.73], [2.93, 8.52, 7.27], [0.95, 1.81, 0.79], [7.3, 2.52, 2.42], [6.55, 9.11, 5.06], [0.2, 7.42, 4.34], [5.19, 1.51, 1.72], [5.68, 6.25, 5.12], [2.93, 0.49, 4.62], [6.33, 3.77, 5.21], [0.93, 0.41, 0.39], [0.63, 0.02, 8.36], [4.7, 6.47, 2.31], [0.34, 3.51, 6.78], [6.03, 7.11, 2.28], [6.64, 1.34, 7.22], [1.5, 8.61, 1.31], [5.07, 8.72, 5.21], [0.12, 1.03, 7.43], [1.31, 1.2, 3.01], [2.89, 5.34, 5.37], [0.03, 0.6, 5.94], [8.57, 3.13, 5.88], [1.72, 3.95, 3.77], [5.91, 2.82, 1.95]], "H": [[8.19, 0.36, 3.19], [7.21, 3.79, 8.03], [4.15, 1.76, 1.52], [3.2, 0.27, 0.36], [3.26, 0.3, 2.11], [8.64, 5.78, 1.12], [8.96, 5.34, 4.16], [3.48, 7.99, 1.23], [7.88, 4.27, 0.93], [8.13, 5.87, 8.17], [7.95, 2.12, 8.98], [5.13, 8.62, 6.31], [5.36, 3.38, 2.71], [5.93, 3.43, 1.07], [8.53, 7.69, 8.09], [6.97, 5.14, 3.18], [8.3, 8.91, 1.6], [2.48, 0.26, 7.39], [8.79, 6.71, 2.5], [3.36, 3.48, 1.38], [4.89, 8.61, 0.96], [2.86, 1.76, 8.14], [3.22, 5.54, 8.01], [6.78, 9.19, 4.0], [7.19, 8.19, 6.83], [5.22, 6.4, 7.08], [7.2, 1.8, 3.21], [8.43, 1.76, 4.33], [2.68, 1.79, 6.4], [7.88, 2.07, 1.63], [2.45, 4.87, 6.26], [7.86, 0.22, 9.05], [7.53, 7.23, 3.6], [7.84, 3.38, 2.82], [2.84, 3.29, 7.29], [6.1, 7.71, 3.17], [1.01, 0.8, 5.54], [5.16, 0.98, 2.68], [2.64, 7.94, 8.15], [3.73, 6.49, 6.78], [4.07, 2.68, 9.01], [3.86, 8.06, 3.07]]}}, "density": {"method": "It's an input.", "g_per_cm3": 2.24}, "pressure": {"method": "The static pressure at that density, in r²SCAN+rVV10 by our DFT code.", "known_error": "It was within 1.5 GPa of VASP's in 19 films. It depends on the quench, and isn't a prediction of a deposited film's stress.", "caution": "Some of these results are doubtful; see the notes after them.", "gpa": 12.3, "notes_on_the_results": {"caution": ["At this density the quenched network is strongly compressed, so the values below aren't those of a film that is free of stress."]}}, "thermal_conductivity": {"method": "Calculated by the harmonic theory of Allen and Feldman, in r²SCAN+rVV10 without spin, by our plane-wave PAW DFT code. That relaxed the cell's atoms again at its volume, to 0.003 eV/Å, and found its force constants by perturbation theory, at 500 eV and the k-point (¼, ¼, ¼). They were interpolated to 4×4×4 wavevectors. The long-ranged forces of the Born charges are left out in this cell, and the levels there are smeared by 0.05 eV. A mode's diffusivity sums its couplings to the others by the heat flux, and we gave that sum's delta function a Gaussian's standard deviation of 2.6 meV, which is four spacings of the lower half of the modes. The modes have Bose–Einstein statistics, and the structure is frozen at every temperature. Anharmonicity, the long free paths of sound waves, any electrons' heat and a film's interfaces are left out.", "known_error": "It failed its check, and can read far too low. For 17 films of silicon nitride, silicon and carbon at room temperature, it gave a median 0.7 of the measured value, and 0.4 to 1.0 for eight in ten. It told them apart no better than one constant does. Hydrogenated silicon came out at a third of the measured value, and a bulk diamond-like carbon at under a tenth. Three carbon films read 0.8 to 1.5 at room temperature, and 0.4 to 0.9 at 100 K.", "cautions": ["Some of these results are doubtful; see the notes after them."], "at_300_k_w_per_m_k": 1.76, "along_x_y_and_z_at_300_k_w_per_m_k": [1.36, 2.64, 1.28], "by_temperature_w_per_m_k": {"100 K": 0.445, "150 K": 0.805, "200 K": 1.16, "250 K": 1.48, "300 K": 1.76, "400 K": 2.18, "500 K": 2.46, "600 K": 2.65}, "notes_on_the_results": {"cautions": ["In this cell, halving or doubling the Gaussian changes the value at 100 K by 20%.", "Its response to a field was very uneven, or off by over 10% by the program's estimate, so it was run again without the field."]}}, "run_times": ["r²SCAN+rVV10 relaxation, perturbation theory with a field and Allen–Feldman sums in our DFT code (128 atoms): 577 s on 16 vCPUs (AMD EPYC).", "r²SCAN+rVV10 relaxation, perturbation theory and Allen–Feldman sums in our DFT code (128 atoms): 407 s on 16 vCPUs (AMD EPYC)."]}